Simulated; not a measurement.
{"pair": "Rb–Sr", "atomic_numbers": [37, 38], "series": ["Short-range repulsion between Rb and another atom", "Short-range repulsion between Sr and another atom"], "about": "The energy of two neutral atoms as they're pushed together, over that of the separate atoms in the same method. It sets how an ion scatters and slows in plasma etching, sputtering and implantation. Each value is that of the lowest electronic state found with the nuclei at rest. A real collision can be too fast to stay in that state, and can eject electrons, and in a solid the neighbours change the last few eV.", "method": "All-electron calculations in PySCF, spin-unrestricted, with scalar relativity (spin-free X2C), Gaussian nuclei, density fitting and no spin–orbit coupling. The basis is Dyall's uncontracted all-electron triple-zeta one, to which we added even-tempered diffuse functions, and d and f functions in its gaps. It has no counterpoise correction. Of the functionals, r²SCAN is the main one, and only ωB97M-V has a term for dispersion.", "search": "At each distance r²SCAN searched the spins and the numbers of filled σ, π, δ and φ orbitals, in the like double-zeta basis, with real orbitals and the symmetry C2v. It moved one electron at a time, tried the neighbouring distances' configurations and orbitals, and tried opposite spins on the two atoms. The other methods ranked up to twelve of its configurations within 2 eV of its lowest, in that basis. Its own lowest few and each of theirs were then run in the triple-zeta basis, where each method gives its lowest. They all start from r²SCAN's orbitals, so they can miss a state that it puts higher or lacks, as where Hartree–Fock would part the two spins further, or slide into another of the same symmetry. No solution's stability was tested, so one may be a saddle point, and too high. For each free atom, up to eight within 2 eV were run in every method. A d-block atom was also run from every high-spin filling of its s and d orbitals, and of their hybrids. Under about 100 eV, Hartree–Fock then made a like search of its own for the pair, and gives the lower of its two results. MP2 and CCSD(T) weren't run on that search's states.", "correlated_methods": "CCSD(T) is unrestricted MP2 in the triple-zeta basis, plus the difference between CCSD(T) and MP2 in the double-zeta one, without its highest empty orbitals. For the pair it's the lowest over the configurations that are lowest in r²SCAN, ωB97M-V or MP2. A run with an amplitude over 0.6 has broken down, and isn't counted, for the pair or for an atom. CCSD(T) also needs the same Hartree–Fock determinant in both bases. So under 100 eV it isn't given where a jump in the difference between their MP2 correlation energies suggests otherwise, as at about 0.2% of points. MP2 and CCSD(T) correlate the outer 19 of the 75 electrons, and are given only at distances where a gap still lies between those and the rest. In MP2 tests of four heavy pairs that freeze shallow shells, that raised the repulsion by up to 4% at 20 to 110 eV, and by up to 16% at a few eV.", "formulas": "ZBL, Kr–C and Molière aren't calculations of this pair. They're the general screened Coulomb formulas that simulators of sputtering and implantation use, with the last two on Firsov's screening length, as in SDTrimSP's manual (Mutzke et al., report IPP 2019-02).", "numerical_checks": "A sample of 89 pairs was searched again, about twice as widely. Atoms with open d shells are the hardest to search, and there is one such atom in 39 of those pairs, and two in 14. Of the sample's 1845 distances, the second search was over 0.05 eV lower at 5 (at worst by 0.08 eV, for Mg–La at 2.2 Å, or 4% of its energy of 2.11 eV), and the first at 4 (at worst by 0.12 eV, for Br–Zr at 2 Å, or 7.1% of its energy of -1.67 eV). At 24 test geometries of 12 pairs, a much finer grid, exact integrals on the same density, and dropping fewer nearly dependent functions each moved r²SCAN's repulsion by at most 0.004 eV, and at most 0.7%.", "lab_check": "This sort of pair hasn't been checked against measurements, which we have only for pairs of noble gases. Pairs of noble gases missed our check against 26 curves of 14 pairs, which were fitted to the scattering of fast beams between 1954 and 1974, and mostly come from one review (Leonas, Sov. Phys. Usp. 15, 266 (1973)). At the middles of those curves, from 0.4 to 78 eV, r²SCAN's closest approach is off by a mean 5.4% (the mark was 5%, the signed mean is +3.7% and the worst 13%), CCSD(T)'s by 5.4% and the ZBL formula's by 9.7%. In its changes between pairs, of a mean 0.61 Å, r²SCAN is off by 21% (the mark was a third), with the right sign in 219 of the 222 over 0.1 Å.", "free_atoms_in_r²SCAN": {"Rb": {"spin": 1, "highest_filled_level_eV": -2.49}, "Sr": {"spin": 0, "highest_filled_level_eV": -3.58}}, "energies_eV": [{"distance_Å": 0.3, "r²SCAN": 8915.0, "LDA": 8893.2, "PBE0": 8910.2, "ωB97M-V": 8916.0, "Hartree–Fock": 8927.7, "MP2": 8922.3, "CCSD(T)": 8923.5, "ZBL": 8957.6, "Kr–C": 8701.4, "Molière": 9137.4}, {"distance_Å": 0.35, "r²SCAN": 5984.6, "LDA": 5966.2, "PBE0": 5981.0, "ωB97M-V": 5986.3, "Hartree–Fock": 5998.6, "MP2": 5992.4, "CCSD(T)": 5993.9, "ZBL": 6025.1, "Kr–C": 5862.1, "Molière": 6426.0}, {"distance_Å": 0.4, "r²SCAN": 4159.7, "LDA": 4144.7, "PBE0": 4156.9, "ωB97M-V": 4161.5, "Hartree–Fock": 4171.2, "MP2": 4166.6, "ZBL": 4193.0, "Kr–C": 4075.8, "Molière": 4663.1}, {"distance_Å": 0.45, "r²SCAN": 3022.2, "LDA": 3009.8, "PBE0": 3020.1, "ωB97M-V": 3024.1, "Hartree–Fock": 3032.8, "ZBL": 2998.8, "Kr–C": 2906.8, "Molière": 3460.5}, {"distance_Å": 0.5, "r²SCAN": 2232.6, "LDA": 2222.0, "PBE0": 2231.6, "ωB97M-V": 2234.8, "Hartree–Fock": 2244.9, "MP2": 2238.4, "CCSD(T)": 2239.9, "ZBL": 2193.0, "Kr–C": 2117.2, "Molière": 2610.8}, {"distance_Å": 0.6, "r²SCAN": 1200.8, "LDA": 1193.9, "PBE0": 1200.3, "ωB97M-V": 1202.8, "Hartree–Fock": 1208.2, "MP2": 1203.2, "CCSD(T)": 1204.3, "ZBL": 1235.5, "Kr–C": 1181.7, "Molière": 1538.9}, {"distance_Å": 0.7, "r²SCAN": 705.9, "LDA": 700.6, "PBE0": 705.9, "ωB97M-V": 707.9, "Hartree–Fock": 712.8, "MP2": 708.2, "CCSD(T)": 709.3, "ZBL": 733.6, "Kr–C": 695.1, "Molière": 936.6}, {"distance_Å": 0.8, "r²SCAN": 447.9, "LDA": 443.5, "PBE0": 448.0, "ωB97M-V": 449.8, "Hartree–Fock": 455.0, "MP2": 450.5, "CCSD(T)": 451.5, "ZBL": 452.8, "Kr–C": 425.1, "Molière": 582.7}, {"distance_Å": 0.9, "r²SCAN": 298.0, "LDA": 294.0, "PBE0": 298.1, "ωB97M-V": 299.7, "Hartree–Fock": 305.3, "MP2": 300.7, "CCSD(T)": 301.7, "ZBL": 288.1, "Kr–C": 267.7, "Molière": 368.5}, {"distance_Å": 1.0, "r²SCAN": 203.2, "LDA": 199.5, "PBE0": 203.3, "ωB97M-V": 204.8, "Hartree–Fock": 210.5, "MP2": 205.6, "CCSD(T)": 206.6, "ZBL": 188.0, "Kr–C": 172.2, "Molière": 236.0}, {"distance_Å": 1.1, "r²SCAN": 141.3, "LDA": 138.2, "PBE0": 141.5, "ωB97M-V": 142.9, "Hartree–Fock": 147.1, "MP2": 143.3, "CCSD(T)": 144.2, "ZBL": 125.3, "Kr–C": 112.7, "Molière": 152.6}, {"distance_Å": 1.2, "r²SCAN": 99.7, "LDA": 97.07, "PBE0": 99.89, "ωB97M-V": 101.2, "Hartree–Fock": 105.2, "MP2": 101.8, "CCSD(T)": 102.3, "ZBL": 85.13, "Kr–C": 74.68, "Molière": 99.57}, {"distance_Å": 1.3, "r²SCAN": 71.04, "LDA": 68.74, "PBE0": 71.26, "ωB97M-V": 72.32, "Hartree–Fock": 76.72, "MP2": 72.62, "CCSD(T)": 73.24, "ZBL": 58.86, "Kr–C": 49.98, "Molière": 65.4}, {"distance_Å": 1.4, "r²SCAN": 50.78, "LDA": 48.75, "PBE0": 50.89, "ωB97M-V": 51.81, "Hartree–Fock": 55.7, "MP2": 52.09, "CCSD(T)": 52.64, "ZBL": 41.34, "Kr–C": 33.72, "Molière": 43.22}, {"distance_Å": 1.5, "r²SCAN": 36.68, "LDA": 34.96, "PBE0": 36.81, "ωB97M-V": 37.61, "Hartree–Fock": 41.0, "MP2": 37.86, "CCSD(T)": 38.34, "ZBL": 29.46, "Kr–C": 22.9, "Molière": 28.7}, {"distance_Å": 1.6, "r²SCAN": 26.76, "LDA": 25.3, "PBE0": 26.9, "ωB97M-V": 27.6, "Hartree–Fock": 30.41, "MP2": 27.83, "CCSD(T)": 28.23, "ZBL": 21.28, "Kr–C": 15.63, "Molière": 19.15}, {"distance_Å": 1.8, "r²SCAN": 14.63, "LDA": 13.52, "PBE0": 14.77, "ωB97M-V": 15.26, "Hartree–Fock": 17.24, "MP2": 15.58, "CCSD(T)": 15.8, "ZBL": 11.5, "Kr–C": 7.382, "Molière": 8.62}, {"distance_Å": 2.0, "r²SCAN": 8.335, "LDA": 7.49, "PBE0": 8.458, "ωB97M-V": 8.871, "Hartree–Fock": 10.18, "MP2": 8.964, "CCSD(T)": 9.142, "ZBL": 6.46, "Kr–C": 3.534, "Molière": 3.928}, {"distance_Å": 2.2, "r²SCAN": 4.943, "LDA": 4.399, "PBE0": 5.097, "ωB97M-V": 5.371, "Hartree–Fock": 6.409, "MP2": 5.521, "CCSD(T)": 5.592, "ZBL": 3.745, "Kr–C": 1.709, "Molière": 1.808}, {"distance_Å": 2.4, "r²SCAN": 3.053, "LDA": 2.736, "PBE0": 3.236, "ωB97M-V": 3.467, "Hartree–Fock": 4.232, "MP2": 3.687, "CCSD(T)": 3.666, "ZBL": 2.224, "Kr–C": 0.834, "Molière": 0.839}, {"distance_Å": 2.6, "r²SCAN": 1.994, "LDA": 1.818, "PBE0": 2.183, "ωB97M-V": 2.41, "Hartree–Fock": 2.909, "MP2": 2.584, "CCSD(T)": 2.532, "ZBL": 1.346, "Kr–C": 0.41, "Molière": 0.392}, {"distance_Å": 2.8, "r²SCAN": 1.352, "LDA": 1.266, "PBE0": 1.533, "ωB97M-V": 1.772, "Hartree–Fock": 2.094, "MP2": 1.841, "CCSD(T)": 1.783, "ZBL": 0.826, "Kr–C": 0.202, "Molière": 0.185}, {"distance_Å": 3.0, "r²SCAN": 0.935, "LDA": 0.896, "PBE0": 1.1, "ωB97M-V": 1.212, "Hartree–Fock": 1.552, "MP2": 1.292, "CCSD(T)": 1.235, "ZBL": 0.512, "Kr–C": 0.101, "Molière": 0.087}, {"distance_Å": 3.25, "r²SCAN": 0.602, "LDA": 0.414, "PBE0": 0.667, "ωB97M-V": 0.691, "Hartree–Fock": 1.097, "MP2": 0.787, "CCSD(T)": 0.728, "ZBL": 0.285, "Kr–C": 0.042, "Molière": 0.034}, {"distance_Å": 3.5, "r²SCAN": 0.292, "LDA": 0.094, "PBE0": 0.297, "ωB97M-V": 0.332, "Hartree–Fock": 0.718, "MP2": 0.446, "CCSD(T)": 0.375, "ZBL": 0.16, "Kr–C": 0.018, "Molière": 0.014}, {"distance_Å": 3.75, "r²SCAN": 0.037, "LDA": -0.101, "PBE0": 0.055, "ωB97M-V": 0.106, "Hartree–Fock": 0.427, "MP2": 0.234, "CCSD(T)": 0.146, "ZBL": 0.091, "Kr–C": 0.008, "Molière": 0.005}, {"distance_Å": 4.0, "r²SCAN": -0.117, "LDA": -0.206, "PBE0": -0.088, "ωB97M-V": -0.022, "Hartree–Fock": 0.234, "MP2": 0.114, "CCSD(T)": 0.012, "ZBL": 0.052, "Kr–C": 0.003, "Molière": 0.002}], "closest_approach": {"about": "The turning point of a head-on collision with that energy in the centre-of-mass frame, by interpolating each method's energies.", "values": [{"energy_eV": 1, "distance_Å": {"r²SCAN": 2.962, "LDA": 2.943, "PBE0": 3.053, "ωB97M-V": 3.091, "Hartree–Fock": 3.309, "MP2": 3.133, "CCSD(T)": 3.105, "ZBL": 2.721, "Kr–C": 2.349, "Molière": 2.354}, "formulas'_errors_in_%_of_r²SCAN's_distance": {"ZBL": -8.2, "Kr–C": -20.7, "Molière": -20.5}, "of_the_methods_but_Hartree–Fock": {"spread_in_%_of_r²SCAN's_distance": 6.4, "against_ZBL": "all stop the atoms farther apart"}}, {"energy_eV": 3, "distance_Å": {"r²SCAN": 2.408, "LDA": 2.359, "PBE0": 2.437, "ωB97M-V": 2.475, "Hartree–Fock": 2.583, "MP2": 2.514, "CCSD(T)": 2.506, "ZBL": 2.284, "Kr–C": 2.045, "Molière": 2.069}, "formulas'_errors_in_%_of_r²SCAN's_distance": {"ZBL": -5.1, "Kr–C": -15.1, "Molière": -14.1}, "of_the_methods_but_Hartree–Fock": {"spread_in_%_of_r²SCAN's_distance": 6.4, "against_ZBL": "all stop the atoms farther apart"}}, {"energy_eV": 10, "distance_Å": {"r²SCAN": 1.934, "LDA": 1.9, "PBE0": 1.938, "ωB97M-V": 1.954, "Hartree–Fock": 2.007, "MP2": 1.959, "CCSD(T)": 1.966, "ZBL": 1.847, "Kr–C": 1.719, "Molière": 1.763}, "formulas'_errors_in_%_of_r²SCAN's_distance": {"ZBL": -4.5, "Kr–C": -11.1, "Molière": -8.8}, "of_the_methods_but_Hartree–Fock": {"spread_in_%_of_r²SCAN's_distance": 3.4, "against_ZBL": "all stop the atoms farther apart"}}, {"energy_eV": 30, "distance_Å": {"r²SCAN": 1.563, "LDA": 1.547, "PBE0": 1.565, "ωB97M-V": 1.573, "Hartree–Fock": 1.605, "MP2": 1.575, "CCSD(T)": 1.58, "ZBL": 1.495, "Kr–C": 1.43, "Molière": 1.489}, "formulas'_errors_in_%_of_r²SCAN's_distance": {"ZBL": -4.4, "Kr–C": -8.5, "Molière": -4.8}, "of_the_methods_but_Hartree–Fock": {"spread_in_%_of_r²SCAN's_distance": 2.1, "against_ZBL": "all stop the atoms farther apart"}}, {"energy_eV": 100, "distance_Å": {"r²SCAN": 1.199, "LDA": 1.191, "PBE0": 1.2, "ωB97M-V": 1.204, "Hartree–Fock": 1.216, "MP2": 1.205, "CCSD(T)": 1.207, "ZBL": 1.158, "Kr–C": 1.129, "Molière": 1.199}, "formulas'_errors_in_%_of_r²SCAN's_distance": {"ZBL": -3.4, "Kr–C": -5.9, "Molière": 0.0}, "of_the_methods_but_Hartree–Fock": {"spread_in_%_of_r²SCAN's_distance": 1.3, "against_ZBL": "all stop the atoms farther apart"}}, {"energy_eV": 300, "distance_Å": {"r²SCAN": 0.898, "LDA": 0.895, "PBE0": 0.898, "ωB97M-V": 0.9, "Hartree–Fock": 0.905, "MP2": 0.901, "CCSD(T)": 0.901, "ZBL": 0.891, "Kr–C": 0.875, "Molière": 0.946}, "formulas'_errors_in_%_of_r²SCAN's_distance": {"ZBL": -0.8, "Kr–C": -2.6, "Molière": 5.3}, "of_the_methods_but_Hartree–Fock": {"spread_in_%_of_r²SCAN's_distance": 0.7, "against_ZBL": "all stop the atoms farther apart"}}, {"energy_eV": 1000, "distance_Å": {"r²SCAN": 0.633, "LDA": 0.632, "PBE0": 0.633, "ωB97M-V": 0.633, "Hartree–Fock": 0.634, "MP2": 0.633, "CCSD(T)": 0.633, "ZBL": 0.64, "Kr–C": 0.631, "Molière": 0.687}, "formulas'_errors_in_%_of_r²SCAN's_distance": {"ZBL": 1.1, "Kr–C": -0.3, "Molière": 8.5}, "of_the_methods_but_Hartree–Fock": {"spread_in_%_of_r²SCAN's_distance": 0.3, "against_ZBL": "all stop the atoms closer together"}}, {"energy_eV": 3000, "distance_Å": {"r²SCAN": 0.4512, "LDA": 0.4505, "PBE0": 0.4511, "ωB97M-V": 0.4513, "Hartree–Fock": 0.4518, "MP2": 0.4516, "ZBL": 0.4499, "Kr–C": 0.4452, "Molière": 0.475}, "formulas'_errors_in_%_of_r²SCAN's_distance": {"ZBL": -0.3, "Kr–C": -1.3, "Molière": 5.3}, "of_the_methods_but_Hartree–Fock": {"spread_in_%_of_r²SCAN's_distance": 0.2, "against_ZBL": "all stop the atoms farther apart"}}]}, "momentum_transfer_cross_section": {"about": "The classical scattering integral of 1 − cos θ over the impact area, at that energy in the centre-of-mass frame, by our own quadrature. A calculated curve counts only where it's positive, so the pair's attraction is left out. The nuclear stopping is the energy that the moving atom loses to one at rest, integrated over the impact area, and so is that area times half its loss in a head-on collision. It's for the elements' mean masses, and leaves out electronic stopping.", "values": [{"energy_eV": 100, "area_Å²": {"r²SCAN": 5.33, "LDA": 5.25, "PBE0": 5.33, "ωB97M-V": 5.37, "Hartree–Fock": 5.52, "MP2": 5.37, "CCSD(T)": 5.4, "ZBL": 4.91, "Kr–C": 4.63, "Molière": 5.15}, "formulas'_errors_in_%_of_r²SCAN's_area": {"ZBL": -7.8, "Kr–C": -13.0, "Molière": -3.3}, "nuclear_stopping": {"Rb on Sr": {"energy_in_the_laboratory_eV": 198, "eV_Å²": {"r²SCAN": 526.0, "ZBL": 485.0}}, "Sr on Rb": {"energy_in_the_laboratory_eV": 203, "eV_Å²": {"r²SCAN": 539.0, "ZBL": 497.0}}}}, {"energy_eV": 300, "area_Å²": {"r²SCAN": 3.11, "LDA": 3.08, "PBE0": 3.11, "ωB97M-V": 3.12, "Hartree–Fock": 3.17, "MP2": 3.13, "CCSD(T)": 3.14, "ZBL": 2.98, "Kr–C": 2.87, "Molière": 3.31}, "formulas'_errors_in_%_of_r²SCAN's_area": {"ZBL": -4.2, "Kr–C": -7.7, "Molière": 6.5}, "nuclear_stopping": {"Rb on Sr": {"energy_in_the_laboratory_eV": 593, "eV_Å²": {"r²SCAN": 921.0, "ZBL": 883.0}}, "Sr on Rb": {"energy_in_the_laboratory_eV": 608, "eV_Å²": {"r²SCAN": 944.0, "ZBL": 905.0}}}}, {"energy_eV": 1000, "area_Å²": {"r²SCAN": 1.57, "LDA": 1.56, "PBE0": 1.57, "ωB97M-V": 1.57, "Hartree–Fock": 1.58, "MP2": 1.58, "CCSD(T)": 1.58, "ZBL": 1.59, "Kr–C": 1.55, "Molière": 1.84}, "formulas'_errors_in_%_of_r²SCAN's_area": {"ZBL": 1.5, "Kr–C": -1.5, "Molière": 16.8}, "nuclear_stopping": {"Rb on Sr": {"energy_in_the_laboratory_eV": 1975, "eV_Å²": {"r²SCAN": 1550.0, "ZBL": 1580.0}}, "Sr on Rb": {"energy_in_the_laboratory_eV": 2025, "eV_Å²": {"r²SCAN": 1590.0, "ZBL": 1610.0}}}}, {"energy_eV": 3000, "area_Å²": {"r²SCAN": 0.822, "LDA": 0.82, "PBE0": 0.822, "ωB97M-V": 0.823, "Hartree–Fock": 0.824, "MP2": 0.823, "ZBL": 0.824, "Kr–C": 0.805, "Molière": 0.941}, "formulas'_errors_in_%_of_r²SCAN's_area": {"ZBL": 0.3, "Kr–C": -2.1, "Molière": 14.5}, "nuclear_stopping": {"Rb on Sr": {"energy_in_the_laboratory_eV": 5926, "eV_Å²": {"r²SCAN": 2440.0, "ZBL": 2440.0}}, "Sr on Rb": {"energy_in_the_laboratory_eV": 6076, "eV_Å²": {"r²SCAN": 2500.0, "ZBL": 2500.0}}}}]}, "electronic_states": {"about": "In r²SCAN. The screening is the energy as a share of the bare nuclei's repulsion. The spin is the excess of electrons with one spin over those with the other, or 2S. Where S² is well over S(S + 1), the determinant mixes several spin states, and its spin needn't be the true ground state's. Other methods' spins are given where their lowest configuration's differs. A dipole is positive if the second atom's end is. The next configuration's energy is over the lowest's, and is given only where one that was run lies within 1 eV. It has to differ in its numbers of σ, π, δ or φ electrons, or of doubly filled orbitals.", "values": [{"distance_Å": 0.3, "screening": 0.132, "electrons": "30 σ, 32 π, 12 δ, 1 φ", "spin": 1, "S²": 0.75, "highest_filled_level_eV": -3.96, "dipole_D": -0.62, "next_configuration_eV": 0.29, "starts_tried": 15}, {"distance_Å": 0.35, "screening": 0.103, "electrons": "28 σ, 35 π, 12 δ", "spin": 1, "S²": 0.75, "highest_filled_level_eV": -5.03, "dipole_D": 0.03, "starts_tried": 10}, {"distance_Å": 0.4, "screening": 0.0822, "electrons": "28 σ, 35 π, 12 δ", "spin": 1, "S²": 0.75, "highest_filled_level_eV": -4.56, "dipole_D": 0.14, "spin_in_other_methods": {"MP2": 3}, "starts_tried": 12}, {"distance_Å": 0.45, "screening": 0.0672, "electrons": "28 σ, 35 π, 12 δ", "spin": 1, "S²": 0.75, "highest_filled_level_eV": -4.16, "dipole_D": 0.06, "spin_in_other_methods": {"Hartree–Fock": 3}, "next_configuration_eV": 0.55, "starts_tried": 11}, {"distance_Å": 0.5, "screening": 0.0551, "electrons": "31 σ, 32 π, 12 δ", "spin": 1, "S²": 0.75, "highest_filled_level_eV": -2.97, "dipole_D": -0.23, "next_configuration_eV": 0.13, "starts_tried": 8}, {"distance_Å": 0.6, "screening": 0.0356, "electrons": "31 σ, 32 π, 12 δ", "spin": 1, "S²": 0.75, "highest_filled_level_eV": -2.9, "dipole_D": -0.44, "next_configuration_eV": 0.85, "starts_tried": 8}, {"distance_Å": 0.7, "screening": 0.0244, "electrons": "31 σ, 32 π, 12 δ", "spin": 1, "S²": 0.75, "highest_filled_level_eV": -2.83, "dipole_D": -0.52, "starts_tried": 6}, {"distance_Å": 0.8, "screening": 0.0177, "electrons": "31 σ, 32 π, 12 δ", "spin": 1, "S²": 0.75, "highest_filled_level_eV": -2.82, "dipole_D": -0.56, "next_configuration_eV": 0.93, "starts_tried": 8}, {"distance_Å": 0.9, "screening": 0.0132, "electrons": "31 σ, 32 π, 12 δ", "spin": 1, "S²": 0.75, "highest_filled_level_eV": -2.9, "dipole_D": -0.44, "next_configuration_eV": 0.83, "starts_tried": 14}, {"distance_Å": 1.0, "screening": 0.01, "electrons": "31 σ, 32 π, 12 δ", "spin": 1, "S²": 0.75, "highest_filled_level_eV": -3.09, "dipole_D": -0.17, "next_configuration_eV": 0.79, "starts_tried": 17}, {"distance_Å": 1.1, "screening": 0.00768, "electrons": "32 σ, 32 π, 11 δ", "spin": 1, "S²": 0.76, "highest_filled_level_eV": -3.07, "dipole_D": -0.17, "spin_in_other_methods": {"Hartree–Fock": 5}, "next_configuration_eV": 0.23, "starts_tried": 22}, {"distance_Å": 1.2, "screening": 0.00591, "electrons": "33 σ, 32 π, 10 δ", "spin": 3, "S²": 3.81, "highest_filled_level_eV": -3.22, "dipole_D": -0.33, "spin_in_other_methods": {"Hartree–Fock": 5}, "next_configuration_eV": 0.19, "starts_tried": 23}, {"distance_Å": 1.3, "screening": 0.00456, "electrons": "34 σ, 32 π, 9 δ", "spin": 1, "S²": 1.28, "highest_filled_level_eV": -3.35, "dipole_D": -0.13, "next_configuration_eV": 0.17, "starts_tried": 23}, {"distance_Å": 1.4, "screening": 0.00351, "electrons": "34 σ, 32 π, 9 δ", "spin": 1, "S²": 0.94, "highest_filled_level_eV": -2.64, "dipole_D": 0.07, "next_configuration_eV": 0.58, "starts_tried": 19}, {"distance_Å": 1.5, "screening": 0.00272, "electrons": "34 σ, 32 π, 9 δ", "spin": 1, "S²": 0.76, "highest_filled_level_eV": -2.23, "dipole_D": 0.14, "next_configuration_eV": 0.44, "starts_tried": 18}, {"distance_Å": 1.6, "screening": 0.00211, "electrons": "34 σ, 32 π, 9 δ", "spin": 1, "S²": 0.76, "highest_filled_level_eV": -1.97, "dipole_D": 0.11, "next_configuration_eV": 0.27, "starts_tried": 17}, {"distance_Å": 1.8, "screening": 0.0013, "electrons": "34 σ, 32 π, 9 δ", "spin": 1, "S²": 0.76, "highest_filled_level_eV": -1.74, "dipole_D": -0.23, "next_configuration_eV": 0.06, "starts_tried": 21}, {"distance_Å": 2.0, "screening": 0.000823, "electrons": "34 σ, 33 π, 8 δ", "spin": 1, "S²": 0.8, "highest_filled_level_eV": -1.89, "dipole_D": -2.01, "next_configuration_eV": 0.08, "starts_tried": 24}, {"distance_Å": 2.2, "screening": 0.000537, "electrons": "34 σ, 33 π, 8 δ", "spin": 1, "S²": 0.84, "highest_filled_level_eV": -1.76, "dipole_D": -1.98, "next_configuration_eV": 0.21, "starts_tried": 18}, {"distance_Å": 2.4, "screening": 0.000362, "electrons": "34 σ, 33 π, 8 δ", "spin": 1, "S²": 0.88, "highest_filled_level_eV": -2.04, "dipole_D": -2.92, "next_configuration_eV": 0.3, "starts_tried": 18}, {"distance_Å": 2.6, "screening": 0.000256, "electrons": "34 σ, 33 π, 8 δ", "spin": 1, "S²": 0.91, "highest_filled_level_eV": -2.16, "dipole_D": -3.62, "next_configuration_eV": 0.34, "starts_tried": 18}, {"distance_Å": 2.8, "screening": 0.000187, "electrons": "34 σ, 33 π, 8 δ", "spin": 1, "S²": 0.92, "highest_filled_level_eV": -2.16, "dipole_D": -4.05, "next_configuration_eV": 0.31, "starts_tried": 18}, {"distance_Å": 3.0, "screening": 0.000138, "electrons": "34 σ, 33 π, 8 δ", "spin": 1, "S²": 0.93, "highest_filled_level_eV": -2.1, "dipole_D": -4.33, "next_configuration_eV": 0.22, "starts_tried": 18}, {"distance_Å": 3.25, "screening": 9.67e-05, "electrons": "34 σ, 33 π, 8 δ", "spin": 1, "S²": 0.94, "highest_filled_level_eV": -1.99, "dipole_D": -4.6, "next_configuration_eV": 0.06, "starts_tried": 18}, {"distance_Å": 3.5, "screening": 5.05e-05, "electrons": "35 σ, 32 π, 8 δ", "spin": 1, "S²": 0.79, "highest_filled_level_eV": -2.42, "dipole_D": -1.71, "next_configuration_eV": 0.12, "starts_tried": 18}, {"distance_Å": 3.75, "screening": 6.86e-06, "electrons": "35 σ, 32 π, 8 δ", "spin": 1, "S²": 0.79, "highest_filled_level_eV": -2.42, "dipole_D": -2.15, "next_configuration_eV": 0.29, "starts_tried": 18}, {"distance_Å": 4.0, "screening": -2.32e-05, "electrons": "35 σ, 32 π, 8 δ", "spin": 1, "S²": 0.79, "highest_filled_level_eV": -2.44, "dipole_D": -2.39, "next_configuration_eV": 0.44, "starts_tried": 15}]}, "convergence_with_the_basis": [{"distance_Å": 0.45, "r²SCAN_eV": {"double_zeta": 3045.5, "triple_zeta": 3022.2, "quadruple_zeta": 3020.6}, "triple_over_quadruple_in_%": 0.1}, {"distance_Å": 0.9, "r²SCAN_eV": {"double_zeta": 299.9, "triple_zeta": 298.0, "quadruple_zeta": 297.1}, "triple_over_quadruple_in_%": 0.3}, {"distance_Å": 1.6, "r²SCAN_eV": {"double_zeta": 27.02, "triple_zeta": 26.76, "quadruple_zeta": 26.61}, "triple_over_quadruple_in_%": 0.6}, {"distance_Å": 2.4, "r²SCAN_eV": {"double_zeta": 3.09, "triple_zeta": 3.053, "quadruple_zeta": 3.016}, "triple_over_quadruple_in_%": 1.2}], "against_VASP": {"about": "How close VASP's PAW files can come. These are other runs than those above: r²SCAN without spin and with Fermi smearing of 0.3 eV, for the pair and its atoms, so that both codes treat spin and occupations alike. The values are free energies. VASP had its PBE-made files, a cubic box of 11 Å and the stated cutoff. Its error is against PySCF with all electrons, and includes those of its frozen cores, its overlapping spheres, its cutoff and its box, and that of PySCF's basis. The box's reached 3.5% in tests with Cs, at 3 eV. VASP's error is given as a percentage only where the all-electron repulsion is over 3 eV. A null is a run that didn't converge or finish, as VASP's may not where its spheres overlap far.", "values": [{"distance_Å": 1.0, "all_electrons_eV": 203.3, "VASP_eV": {"Rb_pv and Sr_sv at 400 eV": 174.1, "Rb_sv and Sr_sv at 400 eV": 107.9, "Rb_sv_GW and Sr_sv_GW at 900 eV": 188.0}, "error_in_%": {"Rb_pv and Sr_sv at 400 eV": -14.4, "Rb_sv and Sr_sv at 400 eV": -46.9, "Rb_sv_GW and Sr_sv_GW at 900 eV": -7.5}}, {"distance_Å": 1.1, "all_electrons_eV": 141.2, "VASP_eV": {"Rb_pv and Sr_sv at 400 eV": 128.8, "Rb_sv and Sr_sv at 400 eV": 80.41, "Rb_sv_GW and Sr_sv_GW at 900 eV": 138.2}, "error_in_%": {"Rb_pv and Sr_sv at 400 eV": -8.8, "Rb_sv and Sr_sv at 400 eV": -43.1, "Rb_sv_GW and Sr_sv_GW at 900 eV": -2.1}}, {"distance_Å": 1.2, "all_electrons_eV": 100.0, "VASP_eV": {"Rb_pv and Sr_sv at 400 eV": 99.05, "Rb_sv and Sr_sv at 400 eV": 77.41, "Rb_sv_GW and Sr_sv_GW at 900 eV": 100.9}, "error_in_%": {"Rb_pv and Sr_sv at 400 eV": -1.0, "Rb_sv and Sr_sv at 400 eV": -22.6, "Rb_sv_GW and Sr_sv_GW at 900 eV": 0.9}}, {"distance_Å": 1.3, "all_electrons_eV": 71.13, "VASP_eV": {"Rb_pv and Sr_sv at 400 eV": 78.19, "Rb_sv and Sr_sv at 400 eV": 71.13, "Rb_sv_GW and Sr_sv_GW at 900 eV": 72.91}, "error_in_%": {"Rb_pv and Sr_sv at 400 eV": 9.9, "Rb_sv and Sr_sv at 400 eV": 0.0, "Rb_sv_GW and Sr_sv_GW at 900 eV": 2.5}}, {"distance_Å": 1.4, "all_electrons_eV": 50.73, "VASP_eV": {"Rb_pv and Sr_sv at 400 eV": 60.62, "Rb_sv and Sr_sv at 400 eV": 55.13, "Rb_sv_GW and Sr_sv_GW at 900 eV": 52.22}, "error_in_%": {"Rb_pv and Sr_sv at 400 eV": 19.5, "Rb_sv and Sr_sv at 400 eV": 8.7, "Rb_sv_GW and Sr_sv_GW at 900 eV": 2.9}}, {"distance_Å": 1.5, "all_electrons_eV": 36.55, "VASP_eV": {"Rb_pv and Sr_sv at 400 eV": 45.72, "Rb_sv and Sr_sv at 400 eV": 40.48, "Rb_sv_GW and Sr_sv_GW at 900 eV": 37.46}, "error_in_%": {"Rb_pv and Sr_sv at 400 eV": 25.1, "Rb_sv and Sr_sv at 400 eV": 10.7, "Rb_sv_GW and Sr_sv_GW at 900 eV": 2.5}}, {"distance_Å": 1.6, "all_electrons_eV": 26.55, "VASP_eV": {"Rb_pv and Sr_sv at 400 eV": 33.66, "Rb_sv and Sr_sv at 400 eV": 29.23, "Rb_sv_GW and Sr_sv_GW at 900 eV": 27.0}, "error_in_%": {"Rb_pv and Sr_sv at 400 eV": 26.8, "Rb_sv and Sr_sv at 400 eV": 10.1, "Rb_sv_GW and Sr_sv_GW at 900 eV": 1.7}}, {"distance_Å": 1.8, "all_electrons_eV": 14.31, "VASP_eV": {"Rb_pv and Sr_sv at 400 eV": 17.76, "Rb_sv and Sr_sv at 400 eV": 15.25, "Rb_sv_GW and Sr_sv_GW at 900 eV": 14.37}, "error_in_%": {"Rb_pv and Sr_sv at 400 eV": 24.1, "Rb_sv and Sr_sv at 400 eV": 6.6, "Rb_sv_GW and Sr_sv_GW at 900 eV": 0.4}}, {"distance_Å": 2.0, "all_electrons_eV": 7.955, "VASP_eV": {"Rb_pv and Sr_sv at 400 eV": 9.469, "Rb_sv and Sr_sv at 400 eV": 8.301, "Rb_sv_GW and Sr_sv_GW at 900 eV": 7.992}, "error_in_%": {"Rb_pv and Sr_sv at 400 eV": 19.0, "Rb_sv and Sr_sv at 400 eV": 4.3, "Rb_sv_GW and Sr_sv_GW at 900 eV": 0.5}}, {"distance_Å": 2.2, "all_electrons_eV": 4.615, "VASP_eV": {"Rb_pv and Sr_sv at 400 eV": 5.278, "Rb_sv and Sr_sv at 400 eV": 4.768, "Rb_sv_GW and Sr_sv_GW at 900 eV": 4.663}, "error_in_%": {"Rb_pv and Sr_sv at 400 eV": 14.3, "Rb_sv and Sr_sv at 400 eV": 3.3, "Rb_sv_GW and Sr_sv_GW at 900 eV": 1.0}}]}, "notes_on_the_results": {"doubts": ["CCSD(T) gave no result at 0.4 Å, as it or its Hartree–Fock run didn't converge, or its frozen orbitals had no gap above them in the smaller basis."]}, "run_times": ["a free atom's levels in PySCF, in r²SCAN and then Hartree–Fock, to choose its frozen core, 2 runs (1 atoms): 3 to 5 s each on 16 vCPUs (AMD EPYC).", "all-electron runs of a free atom in PySCF: a search of its configurations in r²SCAN, and then LDA, PBE0, ωB97M-V, Hartree–Fock, MP2 and CCSD(T), 2 runs (1 atoms): 30 to 34 s each on 16 vCPUs (AMD EPYC).", "all-electron runs of the pair at each distance in PySCF: a search of its configurations in r²SCAN, and then LDA, PBE0, ωB97M-V, Hartree–Fock, MP2 and CCSD(T) (2 atoms): 5,805 s on 32 vCPUs (AMD EPYC).", "a search of the pair's configurations, in all-electron Hartree–Fock in PySCF (2 atoms): 3,696 s on 16 vCPUs (AMD EPYC).", "all-electron r²SCAN single points without spin in PySCF, of the pair and its atoms (2 atoms): 114 s on 16 vCPUs (AMD EPYC)."]}